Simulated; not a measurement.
{"material": "amorphous Ga₀.₆Ti₀.₄O₁.₇ on monolayer WSe₂", "family": "amorphous insulators on monolayer channels", "design": {"channel": "WSe2", "host": "Ga", "guest": "Ti", "share": 0.4, "nitrogen": 0}, "what": "one periodic stack of amorphous Ga₀.₆Ti₀.₄O₁.₇ and monolayer WSe₂, with two interfaces", "formula": "Ga30Ti20W12H8O89Se24", "method": "A stack is periodic, with one perfect trigonal prismatic sheet of 12 formula units between the two faces of a film of the insulator. The film was melted and quenched alone by the learned potential PET-MAD, with every mass set to 25 u, and four hydrogens on each face, which extra anions balance (two H₂O in an oxide). Restraints kept it within 21 Å, the anions apart, and each hydrogen on an anion near its face. That potential, with D3's dispersion, laid the sheet on the film and set the stack's height. Then r²SCAN+rVV10 relaxed its atoms for up to about eight steps at Γ, and r²SCAN at one other k-point lined up the sheet and the film's middle by the potentials at their atoms. The insulator's edges are medians over 6 cells of the glass alone, which PET-MAD quenched and r²SCAN relaxed. They are from PBE0 with 1/ε∞ of exact exchange, in one snapshot of PET-MAD's zero-point and 300 K vibrations. The sheet is cut from the 2H crystal, as r²SCAN+rVV10 relaxes that. Its edges are the free sheet's in HSE06, each moved as spin–orbit coupling moves r²SCAN's. The code is our DFT code, but for the crystal, the spin–orbit shifts and the glass's ε∞, which are VASP's.", "check_against_measurements": {"summary": "This method failed its check, against 20 barriers for holes by photoemission on MoS₂ and WS₂ of one or more layers. A change of insulator was 1.31 eV off (root mean square), where 0.5 was allowed and predicting no change gives 1.28. The values were 1.0 eV off, and the worst, one each of TiO₂ and ZnO, 2.5 eV. Three changes of channel on silica were 0.95 eV off, against 0.57. Six conduction edges by internal photoemission were from 0.4 eV too low to 1.4 eV too high. These figures are from before hydrogen was tethered to the anions in the melt. The channel's gap, which the barrier for electrons subtracts, is unchecked, as are the density, the permittivity and the bonds.", "properties": {}}, "caveats": ["The barriers rest on the dipoles of the film's faces, which the potential and the assumed amount of hydrogen set, and the standard errors leave that out. The potential feels no long-range field, and nothing keeps a film unpolarised. So a stack's barriers are for the film's middle, between faces whose own can differ by 2 eV. An insulator that is grown on a sheet may meet it quite differently, and its screening of the sheet's gap isn't included.", "A stack has a gap if r²SCAN gives it over 0.3 eV at its one k-point. The others are averaged in, and the mean is unsound if they are the majority.", "By our own rule, a cell is partly crystallised if its cations' strongest Bragg peak is over half a perfect crystal's. Glassy ones have 0.15 to 0.4 of it, and some lie between.", "The hybrid's gaps of these glasses can miss those of real films by about 2 eV either way. Silica's is 9.9 eV against a measured 8.9 (Afanas'ev and Stesmans, 2000).", "The quick quench leaves defects in some films, such as molecules of water, or silicon with under four anions."], "this_stack": {"electron_barrier_ev": -0.236, "hole_barrier_ev": 4.041, "r2scan_gap_at_one_k_point_ev": 0.986}, "mean_of_all_stacks": {"electron_barrier_ev": 0.249, "hole_barrier_ev": 3.554, "percent_with_a_gap": 100.0}, "partly_crystallised": false, "strongest_bragg_peak_of_the_cations": 0.278, "closest_pair_across_without_hydrogen": {"atoms": "Se–O", "angstrom": 2.88}, "hydrogens_on_no_anion": 0, "oxygens_with_two_or_more_hydrogens": 1, "quench_ps": 15.3, "structure_from_learned_potential": {"lattice_angstrom": [[11.424, 0.0, 0.0], [-5.712, 9.894, 0.0], [0.0, 0.0, 25.081]], "sites_fractional": [["W", 0.1686, 0.6932, 0.0551], ["Se", 0.8344, 0.3609, 0.988], ["Se", 0.8353, 0.3597, 0.1211], ["W", 0.3358, 0.0265, 0.0549], ["Se", 0.0017, 0.6928, 0.9893], ["Se", 0.0017, 0.6926, 0.1215], ["W", 0.1677, 0.1929, 0.0551], ["Se", 0.8366, 0.8601, 0.9895], ["Se", 0.8359, 0.8615, 0.1215], ["W", 0.3347, 0.5273, 0.0552], ["Se", 0.0022, 0.1934, 0.988], ["Se", 0.001, 0.1959, 0.1199], ["W", 0.502, 0.8618, 0.0557], ["Se", 0.1699, 0.5281, 0.988], ["Se", 0.1674, 0.5261, 0.1212], ["W", 0.5022, 0.3599, 0.0553], ["Se", 0.1682, 0.026, 0.9888], ["Se", 0.1694, 0.0269, 0.121], ["W", 0.6694, 0.6942, 0.0557], ["Se", 0.3344, 0.3591, 0.9898], ["Se", 0.3346, 0.3599, 0.1214], ["W", 0.8352, 0.0275, 0.0549], ["Se", 0.5028, 0.6959, 0.9903], ["Se", 0.5018, 0.6939, 0.1217], ["W", 0.6685, 0.1936, 0.0547], ["Se", 0.3355, 0.8599, 0.9886], ["Se", 0.3344, 0.8603, 0.1218], ["W", 0.8351, 0.5264, 0.0553], ["Se", 0.5019, 0.194, 0.9884], ["Se", 0.5022, 0.1933, 0.1213], ["W", 0.0023, 0.8597, 0.0555], ["Se", 0.6688, 0.5274, 0.9894], ["Se", 0.6686, 0.5267, 0.1217], ["W", 0.0015, 0.3615, 0.0538], ["Se", 0.6685, 0.0266, 0.9884], ["Se", 0.6694, 0.0283, 0.1216], ["Ti", 0.0058, 0.8207, 0.521], ["O", 0.7914, 0.1691, 0.6374], ["O", 0.9956, 0.8337, 0.2434], ["Ti", 0.1846, 0.566, 0.7197], ["Ga", 0.864, 0.7971, 0.3091], ["O", 0.2213, 0.5, 0.78], ["O", 0.7096, 0.9925, 0.7134], ["O", 0.4376, 0.2247, 0.4224], ["O", 0.9326, 0.4323, 0.4663], ["Ga", 0.9025, 0.4042, 0.8141], ["O", 0.7862, 0.8992, 0.2785], ["O", 0.509, 0.843, 0.6459], ["O", 0.5269, 0.2572, 0.6187], ["Ga", 0.8219, 0.6367, 0.4211], ["O", 0.3114, 0.5628, 0.6681], ["Ti", 0.6459, 0.6171, 0.539], ["Ga", 0.6949, 0.136, 0.5213], ["O", 0.8698, 0.4765, 0.6596], ["O", 0.5309, 0.6718, 0.5713], ["Ga", 0.4192, 0.9661, 0.56], ["Ga", 0.9472, 0.0725, 0.2828], ["O", 0.2451, 0.1758, 0.5201], ["O", 0.0684, 0.4061, 0.6818], ["O", 0.3611, 0.9644, 0.4241], ["Ti", 0.6596, 0.453, 0.7929], ["O", 0.0169, 0.3885, 0.5801], ["O", 0.7433, 0.3557, 0.2736], ["O", 0.8785, 0.7122, 0.6612], ["O", 0.1062, 0.2258, 0.3224], ["O", 0.4975, 0.0615, 0.702], ["O", 0.5407, 0.5638, 0.6863], ["Ti", 0.5632, 0.311, 0.5493], ["Ga", 0.2995, 0.3536, 0.5015], ["O", 0.9618, 0.9461, 0.4852], ["O", 0.8296, 0.9821, 0.587], ["O", 0.1121, 0.4407, 0.3747], ["Ti", 0.89, 0.7986, 0.8262], ["O", 0.7571, 0.5451, 0.7362], ["Ti", 0.5794, 0.7526, 0.4291], ["O", 0.8441, 0.3103, 0.3783], ["Ga", 0.3755, 0.6574, 0.5367], ["Ti", 0.31, 0.0895, 0.4618], ["O", 0.9767, 0.2978, 0.8282], ["O", 0.0296, 0.076, 0.2204], ["O", 0.7214, 0.3541, 0.8229], ["O", 0.496, 0.41, 0.5132], ["Ga", 0.7449, 0.2323, 0.3154], ["Ti", 0.7018, 0.9905, 0.6336], ["O", 0.7401, 0.8075, 0.8712], ["Ga", 0.8804, 0.3256, 0.6751], ["O", 0.4075, 0.6402, 0.4639], ["Ti", 0.5786, 0.639, 0.8452], ["O", 0.1918, 0.9036, 0.5012], ["O", 0.6981, 0.4516, 0.4374], ["Ti", 0.0681, 0.6964, 0.8363], ["O", 0.2528, 0.7739, 0.8449], ["Ga", 0.0112, 0.5221, 0.4011], ["O", 0.1832, 0.6449, 0.43], ["O", 0.0169, 0.5379, 0.7627], ["O", 0.0107, 0.9737, 0.3289], ["Ti", 0.1305, 0.3188, 0.7952], ["Ga", 0.3932, 0.8825, 0.681], ["O", 0.9021, 0.5775, 0.3665], ["O", 0.0562, 0.9502, 0.5874], ["Ga", 0.186, 0.1225, 0.3412], ["O", 0.0095, 0.1803, 0.7446], ["O", 0.6482, 0.1361, 0.45], ["O", 0.6867, 0.4991, 0.5775], ["O", 0.1682, 0.0625, 0.4127], ["O", 0.9802, 0.5382, 0.867], ["Ti", 0.4031, 0.8168, 0.8073], ["O", 0.5992, 0.0159, 0.5728], ["O", 0.5532, 0.6095, 0.382], ["O", 0.8649, 0.1624, 0.5105], ["O", 0.5059, 0.3119, 0.7325], ["O", 0.7679, 0.6349, 0.2804], ["Ga", 0.839, 0.9877, 0.5126], ["O", 0.3006, 0.456, 0.5593], ["Ga", 0.4267, 0.4257, 0.7309], ["O", 0.9586, 0.7048, 0.4683], ["O", 0.5173, 0.995, 0.802], ["O", 0.9869, 0.7438, 0.7771], ["O", 0.7888, 0.2662, 0.7405], ["O", 0.4404, 0.1201, 0.5257], ["Ga", 0.9955, 0.3459, 0.5101], ["Ti", 0.4463, 0.1856, 0.6806], ["Ga", 0.8532, 0.5781, 0.608], ["O", 0.8194, 0.7511, 0.5575], ["Ti", 0.1733, 0.4326, 0.6122], ["Ti", 0.667, 0.0921, 0.7569], ["O", 0.7333, 0.6054, 0.8378], ["O", 0.3306, 0.149, 0.3065], ["Ga", 0.7536, 0.3262, 0.4428], ["Ga", 0.1919, 0.1269, 0.5902], ["Ti", 0.5336, 0.4621, 0.4161], ["O", 0.7122, 0.3063, 0.5265], ["Ga", 0.2583, 0.8059, 0.4627], ["O", 0.1403, 0.2435, 0.6217], ["O", 0.784, 0.0664, 0.8066], ["O", 0.8638, 0.1702, 0.3032], ["O", 0.3804, 0.8233, 0.5155], ["O", 0.9369, 0.1099, 0.4072], ["Ga", 0.9497, 0.6234, 0.716], ["O", 0.4989, 0.7348, 0.824], ["O", 0.5489, 0.862, 0.3861], ["Ga", 0.9724, 0.9665, 0.4102], ["O", 0.2346, 0.6244, 0.582], ["Ga", 0.4979, 0.6756, 0.6464], ["O", 0.8375, 0.791, 0.3868], ["Ga", 0.4771, 0.2188, 0.3473], ["O", 0.012, 0.6858, 0.5714], ["Ga", 0.2501, 0.5067, 0.4266], ["Ga", 0.5344, 0.0087, 0.4013], ["O", 0.661, 0.6354, 0.467], ["Ti", 0.9839, 0.2505, 0.3654], ["O", 0.3061, 0.8995, 0.6193], ["O", 0.3469, 0.4007, 0.4278], ["Ga", 0.161, 0.7198, 0.6095], ["Ga", 0.7519, 0.4912, 0.313], ["O", 0.1243, 0.6841, 0.6806], ["O", 0.9676, 0.9905, 0.6857], ["O", 0.3371, 0.7653, 0.7378], ["O", 0.2242, 0.2964, 0.8504], ["Ti", 0.8713, 0.9951, 0.7573], ["O", 0.0059, 0.794, 0.8741], ["O", 0.1459, 0.3695, 0.4761], ["O", 0.5086, 0.4936, 0.7954], ["O", 0.2682, 0.129, 0.6596], ["O", 0.4701, 0.529, 0.8971], ["O", 0.57, 0.1227, 0.3422], ["O", 0.2519, 0.3045, 0.7358], ["O", 0.5782, 0.4044, 0.3482], ["Ga", 0.1235, 0.1731, 0.6908], ["O", 0.7085, 0.8012, 0.6533], ["Ti", 0.8921, 0.8785, 0.6268], ["O", 0.6793, 0.8781, 0.4796], ["O", 0.7738, 0.8, 0.7609], ["O", 0.9672, 0.9824, 0.8121], ["Ga", 0.7235, 0.6805, 0.7052], ["H", 0.1192, 0.1537, 0.2197], ["H", 0.7093, 0.8905, 0.298], ["H", 0.9368, 0.7635, 0.2188], ["H", 0.0218, 0.9228, 0.2274], ["H", 0.3882, 0.4502, 0.8838], ["H", 0.2169, 0.2096, 0.856], ["H", 0.7376, 0.8902, 0.8661], ["H", 0.8622, 0.157, 0.8208]]}, "structure_after_r2scan": {"lattice_angstrom": [[11.424, 0.0, 0.0], [-5.712, 9.894, 0.0], [0.0, 0.0, 25.081]], "sites_fractional": [["W", 0.2001, 0.718, 0.06], ["Se", 0.8651, 0.3848, 0.9926], ["Se", 0.8663, 0.385, 0.1265], ["W", 0.3666, 0.0515, 0.06], ["Se", 0.0328, 0.7175, 0.9938], ["Se", 0.0319, 0.7164, 0.1262], ["W", 0.1979, 0.2167, 0.0608], ["Se", 0.8669, 0.8851, 0.9939], ["Se", 0.8653, 0.8841, 0.1266], ["W", 0.3658, 0.5515, 0.0603], ["Se", 0.0325, 0.2177, 0.9933], ["Se", 0.0315, 0.2209, 0.1259], ["W", 0.5329, 0.8854, 0.0607], ["Se", 0.2007, 0.5524, 0.9927], ["Se", 0.1988, 0.5511, 0.1265], ["W", 0.5332, 0.3849, 0.0604], ["Se", 0.1992, 0.0512, 0.9935], ["Se", 0.2006, 0.0506, 0.1267], ["W", 0.6994, 0.7177, 0.0601], ["Se", 0.3639, 0.3821, 0.9952], ["Se", 0.3657, 0.3843, 0.1271], ["W", 0.8659, 0.0515, 0.0603], ["Se", 0.5327, 0.7195, 0.9942], ["Se", 0.5329, 0.718, 0.127], ["W", 0.6999, 0.2184, 0.06], ["Se", 0.3668, 0.885, 0.9935], ["Se", 0.3658, 0.8849, 0.1269], ["W", 0.8646, 0.5503, 0.0598], ["Se", 0.5331, 0.2186, 0.9934], ["Se", 0.5333, 0.2181, 0.1268], ["W", 0.033, 0.8847, 0.0603], ["Se", 0.6986, 0.5512, 0.993], ["Se", 0.6994, 0.5514, 0.127], ["W", 0.0326, 0.3863, 0.0591], ["Se", 0.6993, 0.051, 0.9936], ["Se", 0.6999, 0.0522, 0.1271], ["Ti", 0.9951, 0.8143, 0.5198], ["O", 0.7785, 0.1676, 0.635], ["O", 0.0052, 0.8278, 0.2505], ["Ti", 0.1788, 0.5634, 0.7178], ["Ga", 0.8598, 0.7932, 0.3067], ["O", 0.2164, 0.4948, 0.7783], ["O", 0.7074, 0.9916, 0.7107], ["O", 0.4283, 0.2165, 0.4207], ["O", 0.9225, 0.4248, 0.4644], ["Ga", 0.8887, 0.392, 0.8068], ["O", 0.7888, 0.8941, 0.2708], ["O", 0.5013, 0.8385, 0.6449], ["O", 0.5145, 0.2539, 0.6166], ["Ga", 0.8127, 0.6309, 0.4192], ["O", 0.3041, 0.5583, 0.6655], ["Ti", 0.6372, 0.612, 0.5371], ["Ga", 0.6839, 0.1291, 0.5194], ["O", 0.8629, 0.4713, 0.6585], ["O", 0.522, 0.6662, 0.5696], ["Ga", 0.4092, 0.9592, 0.5577], ["Ga", 0.942, 0.0703, 0.2791], ["O", 0.2349, 0.1691, 0.5182], ["O", 0.0632, 0.4004, 0.6797], ["O", 0.3497, 0.9575, 0.4228], ["Ti", 0.6499, 0.4465, 0.7924], ["O", 0.0071, 0.3814, 0.5791], ["O", 0.7332, 0.3481, 0.2724], ["O", 0.8703, 0.706, 0.66], ["O", 0.0979, 0.2235, 0.323], ["O", 0.4831, 0.0554, 0.6976], ["O", 0.5343, 0.5589, 0.6848], ["Ti", 0.5527, 0.3049, 0.5473], ["Ga", 0.2897, 0.3472, 0.4998], ["O", 0.95, 0.9385, 0.4839], ["O", 0.8189, 0.9765, 0.5867], ["O", 0.1005, 0.4334, 0.3738], ["Ti", 0.884, 0.7903, 0.8272], ["O", 0.7485, 0.5378, 0.7352], ["Ti", 0.5682, 0.7461, 0.4285], ["O", 0.8318, 0.302, 0.3764], ["Ga", 0.3658, 0.6504, 0.5355], ["Ti", 0.2995, 0.0825, 0.4602], ["O", 0.9731, 0.2935, 0.8282], ["O", 0.0433, 0.0711, 0.2237], ["O", 0.7071, 0.3411, 0.8191], ["O", 0.4857, 0.4038, 0.5115], ["Ga", 0.7349, 0.2232, 0.3132], ["Ti", 0.6921, 0.9888, 0.6327], ["O", 0.7367, 0.7983, 0.8723], ["Ga", 0.8752, 0.3211, 0.6736], ["O", 0.3968, 0.6315, 0.4627], ["Ti", 0.5738, 0.6357, 0.8447], ["O", 0.1817, 0.8972, 0.4999], ["O", 0.6881, 0.4458, 0.4355], ["Ti", 0.0596, 0.686, 0.8348], ["O", 0.2457, 0.7638, 0.8421], ["Ga", 0.0017, 0.5161, 0.3996], ["O", 0.1728, 0.6383, 0.4288], ["O", 0.0124, 0.5304, 0.7587], ["O", 0.9988, 0.9714, 0.3294], ["Ti", 0.1357, 0.3155, 0.7913], ["Ga", 0.3827, 0.8766, 0.679], ["O", 0.8929, 0.5707, 0.365], ["O", 0.0452, 0.9443, 0.5854], ["Ga", 0.1751, 0.1179, 0.3408], ["O", 0.0071, 0.1733, 0.7449], ["O", 0.6376, 0.1286, 0.4482], ["O", 0.6799, 0.4935, 0.5743], ["O", 0.1576, 0.0563, 0.4124], ["O", 0.9657, 0.5238, 0.8608], ["Ti", 0.3967, 0.81, 0.8051], ["O", 0.5883, 0.0102, 0.571], ["O", 0.5444, 0.6042, 0.381], ["O", 0.8546, 0.156, 0.5098], ["O", 0.4969, 0.3057, 0.7306], ["O", 0.7568, 0.6295, 0.2805], ["Ga", 0.829, 0.9817, 0.5121], ["O", 0.2925, 0.4498, 0.5576], ["Ga", 0.4227, 0.4221, 0.7297], ["O", 0.9484, 0.6986, 0.4669], ["O", 0.5094, 0.9883, 0.7981], ["O", 0.9799, 0.7349, 0.7762], ["O", 0.7968, 0.2645, 0.7414], ["O", 0.4302, 0.1136, 0.524], ["Ga", 0.9852, 0.3396, 0.5091], ["Ti", 0.4345, 0.1792, 0.6788], ["Ga", 0.8432, 0.5708, 0.607], ["O", 0.8096, 0.7458, 0.5562], ["Ti", 0.1652, 0.4265, 0.6108], ["Ti", 0.6711, 0.085, 0.7603], ["O", 0.7264, 0.5979, 0.8363], ["O", 0.3186, 0.1413, 0.3063], ["Ga", 0.7432, 0.3196, 0.4408], ["Ga", 0.1822, 0.1202, 0.5883], ["Ti", 0.5234, 0.4554, 0.4135], ["O", 0.7013, 0.2991, 0.524], ["Ga", 0.2473, 0.799, 0.4615], ["O", 0.1317, 0.2372, 0.6199], ["O", 0.7757, 0.0518, 0.8053], ["O", 0.8538, 0.1608, 0.3019], ["O", 0.3709, 0.8163, 0.5134], ["O", 0.9257, 0.1038, 0.4072], ["Ga", 0.9419, 0.6182, 0.7147], ["O", 0.496, 0.7321, 0.8214], ["O", 0.5345, 0.8533, 0.3861], ["Ga", 0.9609, 0.9603, 0.4088], ["O", 0.2226, 0.6162, 0.5794], ["Ga", 0.4928, 0.6723, 0.645], ["O", 0.8286, 0.7841, 0.3851], ["Ga", 0.4673, 0.2118, 0.3455], ["O", 0.0011, 0.6799, 0.5701], ["Ga", 0.2388, 0.4987, 0.425], ["Ga", 0.5225, 0.0019, 0.3998], ["O", 0.6527, 0.6302, 0.4653], ["Ti", 0.9729, 0.2428, 0.3644], ["O", 0.2959, 0.8913, 0.6164], ["O", 0.3369, 0.3938, 0.4258], ["Ga", 0.151, 0.7129, 0.6074], ["Ga", 0.7427, 0.4846, 0.3108], ["O", 0.1173, 0.6801, 0.6788], ["O", 0.9597, 0.9835, 0.6847], ["O", 0.3308, 0.7576, 0.7353], ["O", 0.2215, 0.2896, 0.8472], ["Ti", 0.864, 0.988, 0.7595], ["O", 0.9989, 0.7821, 0.8736], ["O", 0.1356, 0.3626, 0.4751], ["O", 0.4998, 0.4889, 0.7947], ["O", 0.255, 0.1198, 0.6585], ["O", 0.4697, 0.533, 0.898], ["O", 0.5595, 0.1153, 0.3408], ["O", 0.2463, 0.3034, 0.7317], ["O", 0.5676, 0.3976, 0.3462], ["Ga", 0.1153, 0.1645, 0.6889], ["O", 0.7, 0.7936, 0.6524], ["Ti", 0.8827, 0.8727, 0.6263], ["O", 0.6691, 0.871, 0.4792], ["O", 0.7666, 0.7935, 0.7608], ["O", 0.963, 0.9739, 0.8127], ["Ga", 0.7162, 0.6747, 0.705], ["H", 0.1272, 0.1551, 0.2197], ["H", 0.6987, 0.8759, 0.2789], ["H", 0.9683, 0.7607, 0.2223], ["H", 0.0395, 0.9183, 0.2342], ["H", 0.3852, 0.4522, 0.8885], ["H", 0.186, 0.2034, 0.865], ["H", 0.7362, 0.8826, 0.8728], ["H", 0.9019, 0.1968, 0.8278]]}, "definitions": "The barrier for holes is the channel's valence edge less the insulator's, and that for electrons is the insulator's conduction edge less the channel's. By our own rule, the glass's valence edge passes over one filled level for every 20 anions, which in oxides usually puts it 0.2 to 0.7 eV under the highest, and with nitrogen can put it further. Its conduction edge passes over up to as many empty levels that are spread over fewer than ten atoms.", "run_times": ["r²SCAN and HSE06 on the channel in our DFT code, 2 runs (3 to 12 atoms): 24 to 45 s each on 16 vCPUs (AMD EPYC, Intel Xeon).", "melt, quench and vibrations of the glass with PET-MAD, 6 runs (116 atoms): 2,229 to 3,043 s each on 4 vCPUs (AMD EPYC).", "r²SCAN relaxation of the glass in our DFT code, 6 runs (116 atoms): 221 to 448 s each on 16 vCPUs (AMD EPYC).", "levels of the glass in our DFT code, once with HSE06 and twice with dielectric-dependent PBE0, 6 runs (116 atoms): 527 to 951 s each on 16 vCPUs (AMD EPYC, Intel Xeon).", "melt and quench of the film with PET-MAD, 16 runs (147 atoms): 1,095 to 5,265 s each on 4 vCPUs (AMD EPYC, Intel Xeon).", "relaxation of the sheet on the film with PET-MAD and D3, 16 runs (183 atoms): 230 to 842 s each on 4 vCPUs (AMD EPYC, Intel Xeon).", "r²SCAN+rVV10 relaxation of the stack in our DFT code, 16 runs (183 atoms): 98 to 645 s each on 16 vCPUs (AMD EPYC, Intel Xeon)."]}